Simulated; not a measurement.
{"formula": "C16H28Cl2Pt", "space_group": "P-1", "property": "spin–orbit splittings at the band edges", "method": {"name": "r²SCAN with spin–orbit coupling", "program": "dft", "known_error": "In our tests on 11 semiconductors with no atom heavier than tellurium, r²SCAN's split-off energies were typically 5% under the measured ones (in Carrier and Wei, arXiv:cond-mat/0403409), while its gaps are usually too narrow, and its spin splittings have had only one test against measurement (Sakano et al., arXiv:1205.3005)."}, "notes": ["The bands, and so the gap, were made self-consistent with spin–orbit coupling, with no atom moved.", "The crystal has an inversion, which with time reversal keeps every level twofold, so no band's spins are split.", "Coordinates of k are in the reciprocal axes of the conventional cell.", "The remaining notes are on the crystal's structure and ground state.", "In a crystal of molecules, the gap in r²SCAN+rVV10 was typically 35 to 45% narrower than by G₀W₀ in our tests.", "With spin–orbit coupling a gap in r²SCAN+rVV10 is usually too narrow, so it needn't be nearer the real one than the gap without."], "values": {"r²SCAN_gap_without_the_coupling_eV": 2.89, "r²SCAN_gap_with_the_coupling_eV": 2.75, "valence_top_at": "near k = (0.5, 0.08, 0.5)", "conduction_bottom_at": "near k = (0.18, 0.52, 0.47)", "valence_spin_splitting_meV": 0, "valence_spin_splitting_coefficient_α_eV_Å": 0, "conduction_spin_splitting_meV": 0, "conduction_spin_splitting_coefficient_α_eV_Å": 0}, "structure": {"cell": {"a": 5.65, "b": 7.347, "c": 9.827, "alpha": 82.97, "beta": 86.83, "gamma": 73.29}, "sites": [["Pt", "1a", 0, 0, 0], ["C", "2i", 0.0427, 0.4942, 0.7612], ["C", "2i", 0.0731, 0.3236, 0.169], ["C", "2i", 0.124, 0.7339, 0.8947], ["C", "2i", 0.1914, 0.9644, 0.6885], ["C", "2i", 0.2012, 0.6814, 0.5508], ["C", "2i", 0.245, 0.8608, 0.8292], ["C", "2i", 0.254, 0.5068, 0.66], ["C", "2i", 0.3168, 0.8389, 0.5756], ["H", "2i", -0.0068, 1.0157, 0.6713], ["H", "2i", 0.0012, 0.7429, 0.5381], ["H", "2i", 0.105, 0.5374, 0.2908], ["H", "2i", 0.1112, 0.3722, 0.8389], ["H", "2i", 0.1727, 0.2085, 0.2436], ["H", "2i", 0.2087, 0.35, 0.0909], ["H", "2i", 0.2186, 0.6362, 0.98], ["H", "2i", 0.2603, 0.09, 0.6806], ["H", "2i", 0.273, 0.6346, 0.4514], ["H", "2i", 0.3052, 0.376, 0.6092], ["H", "2i", 0.3116, 0.9341, 0.4801], ["H", "2i", 0.4178, 0.5011, 0.7169], ["H", "2i", 0.4211, 0.858, 0.8698], ["H", "2i", 0.5134, 0.7738, 0.5979], ["Cl", "2i", 0.3355, 0.8598, 0.1398]], "relaxed_in": "r²SCAN+rVV10", "starting_structure": "a measured one from the Crystallography Open Database"}, "ground_state": {"method": "r²SCAN+rVV10", "program": "dft", "energy_above_hull_meV_per_atom": 69, "magnetic_order": "none"}, "notes_on_the_results": {"notes": ["Without the coupling, neither edge is a threefold level that lies clear of the other bands, so no split-off energy is given.", "The remaining notes are on the crystal's structure and ground state.", "Its volume ends 8% smaller than in the measured structure from which it began. The calculation leaves out thermal and zero-point expansion."]}, "run_times": {"this_property": ["r²SCAN single point, 2 runs (47 atoms): 7 s (24 k-points) and 15 s (105 k-points) on 16 vCPUs (AMD EPYC).", "r²SCAN single point with band energies, 2 runs (47 atoms, 24 k-points): 9 s (bands at 112 k-points) and 20 s (bands at 53 k-points) on 16 vCPUs.", "r²SCAN+SOC single point with band energies (47 atoms, 24 k-points, with a search for the band edges over many further k-points): 30 s on 16 vCPUs (AMD EPYC).", "Together these used 22 vCPU-minutes."]}}